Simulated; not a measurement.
{"material": "amorphous SiO₂/largely crystalline HfO₂ with an oxide layer of 75% Yb and 25% Be", "family": "dipole layers between amorphous silica and largely crystalline hafnia", "design": {"dopant": "Be", "codopant": "Yb", "share": 75}, "added_cations_1e14_per_cm2": {"Be": 1.81, "Yb": 5.44}, "method": "Learned potentials made this structure. NEP89 quenched the two films, and PET-MAD relaxed them, and then, with every mass set to 25 u, melted the middle of the stack at 5000 K, held it at 3200 K for 4.5 ps, cooled it to 1400 K in 9 ps and then to 100 K, and relaxed it. r²SCAN in VASP at 420 eV (PAW, Γ point, dipole correction) then relaxed it for up to 12 steps, towards 0.12 eV/Å. Atoms tagged 0 stayed where the potentials put them, and those tagged 2 moved as one body. A threshold shift is the vacuum step of a blank, which is the same stack with a layer of HfO₂, less this stack's. The learned potential is poor for open 4f shells, so it melted Lu in place of Yb, and only the DFT relaxation tells the two apart. There Yb is trivalent, with its 4f electrons held in the core, so their levels are left out of the gap. Our DFT code has no PAW file of Eu, Gd or Yb with 4f in the core, so VASP calculated these cells. The undoped ones are our DFT code's.", "check_against_measurements": "This method missed its check: for six elements, differences between mean shifts were 0.32 V off, where 0.25 was allowed and predicting no change gives 0.44. That supports a large change's direction, and not its size. The other quantities are unchecked. No measured shift was compared for Be. No measured shift was compared for Yb.", "limits": "There is no silicon channel, gate metal or fixed charge, and the layer was put at the interface by hand. The potentials have no explicit long-range electrostatics. PET-MAD's energies favour large dipoles more than r²SCAN's do, so it probably exaggerates differences between layers. The slab's free faces can set its gap. The melt's height is fixed by an assumed volume for each oxide, which the added thickness mostly repeats.", "note": "This is one small glass. Its step scatters from glass to glass by 0.6 to 1.2 V, depending on the layer, so only the mean of many is a prediction. A state's shares are of its weight inside VASP's PAW spheres, and another division would give other shares.", "zero_of_the_shifts": "The blank only adds HfO₂ to HfO₂, which should shift nothing, yet its vacuum step lies 0.26 ± 0.05 V from that of the stack with no layer, for an unknown cause. So the zero of these shifts is unsure by about that much, and those from the blank were mostly more negative than the measured ones.", "threshold_shift_of_all_cells_V": {"mean": -0.31, "standard_error": 0.082, "cells": 125, "mean_from_the_stack_with_no_layer": -0.051}, "r2SCAN": {"vacuum_step_hafnia_less_silica_eV": -1.377, "slab_gap_eV": 4.03, "highest_filled_state_shares": {"Si": 0.0, "O": 0.93, "Hf": 0.07, "Be": 0.0, "Yb": 0.0}, "lowest_empty_state_shares": {"Si": 0.0, "O": 0.16, "Hf": 0.82, "Be": 0.0, "Yb": 0.02}, "threshold_shift_V": -0.418, "largest_force_left_eV_per_angstrom": 0.101, "dopants": {"Be": {"effective_coordination_number": 3.26, "oxygen_bond_angstrom": 1.586, "share_of_its_oxygens_on_Si": 0.29, "share_of_its_oxygens_on_Hf": 0.71}, "Yb": {"effective_coordination_number": 4.69, "oxygen_bond_angstrom": 2.16, "share_of_its_oxygens_on_Si": 0.5, "share_of_its_oxygens_on_Hf": 0.5}}, "Si_O_Si_bridges": 40, "oxygens_on_one_Si": 16, "O_O_bonds": 0}, "structure_from_the_learned_potentials": {"cell_angstrom": [10.5, 10.5, 29.0], "elements": "Si O O Si O O Si O O O O O O O O O O O Si Si O Si O O O O Si Si O O Si O O Si Si O Si O Si Si O O O O Si Si O O O O O O O Si Si O O O Si Si Si O O Si O O O Si O O O Si O O O O Hf O O O O Hf O O O O Hf O O O O O O Hf O Hf O O Hf O O O O Hf Hf Hf Hf Hf O Hf Hf Hf Hf O Hf Hf Hf O Hf O O O O Hf O Hf O O O O O O O O O O Hf O O Hf O Hf O O O O Be Yb Yb Yb Yb O Yb Be Yb O O O O O O O O", "tags": "0010011010001101100100001001101110110010011110000110110111001001011101011112112111121122221212222122122211212111212211221112211122121222112221121111111111111111111", "positions_angstrom": [[9.808, 4.388, 6.245], [6.827, 3.411, 8.039], [9.343, 6.428, 12.237], [0.954, 9.727, 6.693], [6.502, 7.398, 5.697], [5.054, 6.866, 10.0], [3.008, 4.521, 9.479], [2.878, 5.903, 8.601], [8.687, 7.641, 10.011], [0.759, 0.532, 5.707], [5.803, 4.938, 6.249], [9.678, 7.114, 7.701], [5.653, 6.316, 12.453], [4.566, 0.094, 11.466], [9.866, 4.404, 7.86], [2.988, 8.301, 9.515], [8.905, 1.697, 12.166], [4.779, 7.23, 7.534], [6.358, 0.833, 6.681], [8.727, 0.254, 11.336], [8.28, 4.0, 5.851], [10.03, 7.358, 6.138], [0.396, 3.266, 5.753], [7.738, 0.859, 7.58], [6.14, 4.525, 10.485], [0.888, 8.255, 6.012], [6.811, 3.658, 6.443], [9.936, 6.972, 10.879], [2.015, 10.076, 11.241], [4.859, 0.7, 7.397], [10.474, 4.339, 9.369], [3.196, 7.922, 12.185], [6.032, 1.827, 12.777], [3.263, 0.778, 7.831], [5.824, 3.398, 9.335], [3.579, 4.993, 10.989], [3.914, 7.117, 8.877], [10.159, 9.804, 7.715], [5.917, 0.999, 11.388], [6.037, 6.415, 6.892], [4.265, 3.652, 8.858], [0.311, 3.612, 12.711], [5.96, 1.966, 10.093], [1.547, 3.812, 9.45], [5.117, 5.664, 11.078], [0.844, 1.93, 6.558], [7.196, 6.24, 8.051], [6.655, 10.052, 5.7], [10.175, 5.834, 5.571], [2.832, 2.045, 11.875], [0.05, 5.834, 9.919], [2.39, 1.992, 7.121], [0.843, 7.775, 11.199], [3.102, 0.762, 11.007], [7.415, 8.677, 6.094], [9.529, 9.64, 12.102], [9.477, 3.561, 10.426], [3.197, 0.998, 9.413], [9.21, 0.554, 8.226], [8.287, 7.394, 8.469], [4.936, 1.04, 15.951], [6.299, 2.237, 5.836], [8.869, 8.301, 5.45], [2.273, 8.503, 10.97], [10.222, 1.77, 7.757], [8.23, 3.836, 13.112], [7.127, 10.433, 11.349], [9.415, 3.287, 12.047], [7.6, 8.695, 7.736], [9.147, 0.504, 9.813], [2.43, 9.941, 7.361], [1.412, 4.308, 17.015], [1.122, 3.139, 15.935], [0.54, 7.78, 14.384], [6.227, 5.327, 19.91], [6.251, 8.98, 23.539], [7.405, 9.39, 15.838], [9.538, 8.938, 16.008], [2.753, 8.982, 23.541], [6.498, 2.6, 19.19], [4.987, 8.342, 18.829], [7.198, 6.098, 16.598], [3.758, 7.196, 14.762], [4.498, 6.577, 21.537], [2.738, 4.739, 14.181], [6.999, 8.174, 14.239], [4.496, 2.579, 23.113], [9.749, 6.541, 23.498], [0.999, 9.301, 21.728], [2.749, 3.728, 23.55], [8.806, 6.401, 15.329], [6.247, 1.286, 23.484], [5.438, 10.083, 15.404], [2.75, 10.416, 22.007], [0.992, 1.331, 21.528], [6.251, 10.417, 22.011], [4.495, 1.326, 21.527], [3.045, 4.294, 17.284], [9.751, 10.421, 22.014], [9.751, 8.984, 23.546], [9.685, 5.336, 19.918], [4.5, 9.299, 21.722], [8.0, 1.33, 21.532], [4.501, 7.833, 23.117], [0.654, 2.074, 19.564], [7.894, 1.032, 19.366], [0.997, 2.579, 23.118], [7.387, 2.157, 14.094], [6.244, 3.728, 23.54], [0.842, 6.344, 19.146], [7.952, 4.318, 19.419], [1.802, 1.15, 16.203], [8.002, 7.833, 23.118], [9.813, 0.162, 19.817], [6.248, 5.168, 22.017], [2.748, 5.168, 22.023], [4.568, 6.493, 19.27], [3.553, 1.593, 15.275], [1.0, 7.835, 23.123], [9.748, 1.288, 23.488], [8.299, 0.484, 14.6], [3.014, 10.495, 19.824], [7.19, 7.987, 17.13], [9.75, 5.171, 22.024], [8.003, 6.579, 21.536], [10.164, 9.706, 17.879], [9.211, 2.665, 19.513], [2.898, 2.546, 19.457], [8.0, 4.053, 21.731], [8.004, 9.302, 21.725], [5.234, 5.943, 17.454], [2.75, 6.54, 23.494], [6.162, 0.157, 19.911], [2.745, 1.286, 23.479], [0.999, 4.054, 21.736], [6.253, 6.537, 23.488], [3.332, 9.254, 18.37], [10.38, 7.998, 18.752], [4.495, 4.05, 21.726], [7.998, 2.582, 23.118], [9.747, 3.73, 23.55], [4.683, 1.576, 19.476], [2.837, 5.253, 19.832], [0.996, 6.582, 21.54], [6.29, 5.252, 15.022], [0.526, 1.198, 17.816], [9.943, 7.425, 15.416], [7.715, 6.084, 13.486], [2.06, 6.644, 13.541], [10.21, 9.77, 14.025], [1.994, 2.87, 13.586], [0.863, 5.827, 17.082], [4.239, 5.291, 15.638], [2.717, 3.988, 18.907], [4.995, 8.229, 13.486], [8.107, 4.694, 17.572], [1.784, 9.746, 17.006], [6.129, 2.112, 15.678], [1.004, 3.868, 18.578], [2.575, 7.521, 18.897], [1.018, 0.857, 14.482], [8.244, 0.053, 17.639], [4.426, 0.772, 17.536]]}, "structure_after_r2SCAN": {"cell_angstrom": [10.5, 10.5, 29.0], "elements": "Si O O Si O O Si O O O O O O O O O O O Si Si O Si O O O O Si Si O O Si O O Si Si O Si O Si Si O O O O Si Si O O O O O O O Si Si O O O Si Si Si O O Si O O O Si O O O Si O O O O Hf O O O O Hf O O O O Hf O O O O O O Hf O Hf O O Hf O O O O Hf Hf Hf Hf Hf O Hf Hf Hf Hf O Hf Hf Hf O Hf O O O O Hf O Hf O O O O O O O O O O Hf O O Hf O Hf O O O O Be Yb Yb Yb Yb O Yb Be Yb O O O O O O O O", "tags": "0010011010001101100100001001101110110010011110000110110111001001011101011112112111121122221212222122122211212111212211221112211122121222112221121111111111111111111", "positions_angstrom": [[9.808, 4.388, 6.245], [6.827, 3.411, 8.039], [9.346, 6.347, 12.201], [0.954, 9.727, 6.693], [6.502, 7.398, 5.697], [5.048, 6.825, 9.996], [2.994, 4.507, 9.462], [2.878, 5.903, 8.601], [8.702, 7.624, 10.004], [0.759, 0.532, 5.707], [5.803, 4.938, 6.249], [9.678, 7.114, 7.701], [5.615, 6.233, 12.448], [4.556, 0.014, 11.393], [9.866, 4.404, 7.86], [3.0, 8.306, 9.514], [8.885, 1.555, 12.137], [4.779, 7.23, 7.534], [6.358, 0.833, 6.681], [8.7, 0.125, 11.286], [8.28, 4.0, 5.851], [10.03, 7.358, 6.138], [0.396, 3.266, 5.753], [7.738, 0.859, 7.58], [6.133, 4.48, 10.491], [0.888, 8.255, 6.012], [6.811, 3.658, 6.443], [9.944, 6.938, 10.87], [1.986, 10.054, 11.226], [4.859, 0.7, 7.397], [10.47, 4.299, 9.359], [3.214, 7.914, 12.177], [6.071, 1.676, 12.753], [3.263, 0.778, 7.831], [5.821, 3.364, 9.331], [3.544, 4.974, 10.984], [3.914, 7.117, 8.877], [10.159, 9.804, 7.715], [5.912, 0.907, 11.335], [6.037, 6.415, 6.892], [4.265, 3.652, 8.858], [0.317, 3.407, 12.645], [5.952, 1.922, 10.072], [1.545, 3.782, 9.421], [5.095, 5.614, 11.063], [0.844, 1.93, 6.558], [7.196, 6.24, 8.051], [6.655, 10.052, 5.7], [10.175, 5.834, 5.571], [2.896, 2.009, 11.839], [0.046, 5.787, 9.919], [2.39, 1.992, 7.121], [0.874, 7.71, 11.185], [3.104, 0.713, 10.981], [7.415, 8.677, 6.094], [9.502, 9.481, 12.0], [9.468, 3.477, 10.378], [3.177, 0.986, 9.402], [9.21, 0.554, 8.226], [8.287, 7.394, 8.469], [4.966, 0.81, 15.756], [6.299, 2.237, 5.836], [8.869, 8.301, 5.45], [2.281, 8.483, 10.968], [10.222, 1.77, 7.757], [8.225, 3.699, 13.019], [7.103, 10.321, 11.245], [9.41, 3.145, 11.982], [7.6, 8.695, 7.736], [9.16, 0.479, 9.802], [2.43, 9.941, 7.361], [1.444, 4.045, 16.827], [1.155, 2.844, 15.784], [0.577, 7.558, 14.261], [6.274, 5.037, 19.693], [6.293, 8.692, 23.3], [7.446, 9.187, 15.7], [9.549, 8.699, 15.841], [2.794, 8.695, 23.302], [6.53, 2.313, 18.976], [5.015, 8.065, 18.668], [7.233, 5.868, 16.46], [3.794, 7.006, 14.682], [4.539, 6.289, 21.297], [2.726, 4.572, 14.098], [7.05, 7.987, 14.112], [4.537, 2.291, 22.873], [9.791, 6.253, 23.258], [1.041, 9.014, 21.488], [2.791, 3.44, 23.311], [8.818, 6.177, 15.191], [6.288, 0.998, 23.244], [5.446, 9.854, 15.168], [2.791, 10.129, 21.768], [1.033, 1.043, 21.288], [6.293, 10.13, 21.771], [4.537, 1.039, 21.288], [3.079, 4.035, 17.088], [9.792, 10.133, 21.774], [9.793, 8.697, 23.306], [9.725, 5.052, 19.692], [4.542, 9.012, 21.482], [8.041, 1.042, 21.292], [4.543, 7.545, 22.878], [0.696, 1.813, 19.353], [7.935, 0.763, 19.159], [1.038, 2.291, 22.878], [7.474, 1.982, 14.018], [6.286, 3.44, 23.301], [0.867, 6.082, 18.945], [7.994, 4.027, 19.206], [1.896, 0.867, 16.069], [8.044, 7.546, 22.879], [9.84, -0.123, 19.604], [6.289, 4.88, 21.777], [2.79, 4.881, 21.784], [4.601, 6.216, 19.084], [3.601, 1.405, 15.091], [1.042, 7.547, 22.883], [9.789, 1.001, 23.249], [8.347, 0.28, 14.479], [3.046, 10.186, 19.606], [7.199, 7.77, 16.956], [9.791, 4.883, 21.785], [8.044, 6.291, 21.296], [10.204, 9.444, 17.685], [9.255, 2.386, 19.287], [2.952, 2.252, 19.23], [8.042, 3.765, 21.491], [8.045, 9.014, 21.486], [5.277, 5.696, 17.282], [2.791, 6.252, 23.254], [6.205, -0.115, 19.684], [2.787, 0.998, 23.239], [1.04, 3.767, 21.496], [6.294, 6.25, 23.249], [3.367, 8.944, 18.165], [10.426, 7.736, 18.551], [4.536, 3.762, 21.486], [8.039, 2.294, 22.878], [9.788, 3.442, 23.31], [4.738, 1.29, 19.255], [2.885, 4.957, 19.63], [1.037, 6.294, 21.3], [6.338, 4.999, 14.897], [0.58, 0.909, 17.637], [9.96, 7.183, 15.254], [7.684, 5.915, 13.368], [2.117, 6.473, 13.42], [10.25, 9.548, 13.902], [1.986, 2.698, 13.563], [0.876, 5.555, 16.898], [4.288, 5.075, 15.484], [2.759, 3.7, 18.704], [5.01, 8.168, 13.486], [8.141, 4.424, 17.374], [1.817, 9.463, 16.818], [6.198, 1.85, 15.591], [1.053, 3.588, 18.391], [2.623, 7.213, 18.674], [1.099, 0.589, 14.363], [8.291, -0.19, 17.438], [4.426, 0.478, 17.321]]}, "run_times": ["melt and quench of 2 cells with the learned potential PET-MAD, 64 runs (163 atoms): 3,358 to 9,322 s each on 4 vCPUs (AMD EPYC).", "r²SCAN relaxation in VASP, 128 runs (163 atoms): 1,114 to 22,033 s each on 16 vCPUs (AMD EPYC, Intel Xeon).", "HSE06 single point in VASP, 4 runs (163 atoms): 1,211 to 2,397 s each on 16 vCPUs (AMD EPYC, Intel Xeon)."]}